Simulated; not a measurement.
{"film": "amorphous Ga–Zn oxide (Ga:Zn = 1:2)", "defect": "one added H", "method": "Plane-wave PAW DFT in VASP 6.6.1, with the potentials In_d, Ga_d_GW, Zn, O and H, at 450 eV, in a periodic amorphous cell of about 72 metal atoms, made self-consistent at the one k-point (¼, ¼, ¼). Each run begins with a rough one in PBEsol, which in a charged cell gives a BRMIX warning, as it starts from neutral atoms. Every run is a single point at a structure that r²SCAN relaxed in our DFT code, in a cell that a learned potential had quenched. A defect's structure is a minimum from a search about one site. It needn't be the lowest there, nor its charge the stable one. The cell has one defect for about 100 O, and a uniform background cancels any charge. Its O are matched to the perfect film's by the least movement, which also names any vacant site, and a distance from the defect is from the nearest of that site and its H. r²SCAN and LAK are meta-GGAs, and HSE06 is a screened hybrid. A quadrupole coupling, as NMR sees it, is C_Q = eQV_zz/h, where V_zz is the largest principal value in size of the electric field gradient at the nucleus, with the atoms at rest and no spin. η is that tensor's asymmetry, from 0 to 1, and near 1 the sign of C_Q means little. Q is 2.85783 for ²H, −25.58 for ¹⁷O, 772 for ¹¹⁵In, 107 for ⁷¹Ga and 122 for ⁶⁷Zn, in mb (Pyykkö, Mol. Phys. 116, 1328, 2018), the last good to 8%. The cores are frozen, so their polarisation is left out. The atoms described are any H, any hydroxyl's O, the nearest metal to any H on metal and, where electrons are trapped, the nearby metal or pair of metals whose spheres gain most s electrons in r²SCAN. Beside an H, those must also match the metals that hold the electrons in our DFT code. If that leaves no O or no metal, the most changed one is added, which is that within 4 Å whose 1s level the defect moves most, up or down. In, Ga and Zn count as bonded to O within 2.65, 2.35 and 2.5 Å, and to H within 2.45, 2.2 and 2.25, and H to O within 1.3.", "film's_making": "The film is modelled by 7 cubic, periodic and stoichiometric cells of 156 atoms, with no surface and no hydrogen of their own. A learned potential cooled each from a melt, at 30 K/ps from 1,900 to 700 K, at no pressure. Most compositions were cooled more slowly, but those like this one then tend to crystallise. 1 more of this film's cells was dropped for beginning to crystallise. r²SCAN relaxed the cells to zero pressure, though a cube keeps a shear stress of about 1 GPa, and aged them: it put a vacancy (neutral, and +2) or a proton at each O, or a hydride beside each metal atom, relaxed, undid that and relaxed again, and kept any form that was over 0.04 eV lower with no O–O or metal–metal bond. A wider search can still find lower ones. A sputtered or ALD film isn't made so, and its structure may differ.", "known_errors": "Against PySCF's r²SCAN with all electrons in 11 small molecules, the gradients at In, Ga and Zn were on average 10 to 12% too small with the usual potentials, and 2 to 4% with semicore ones, which free the next s and p shells. With either they were about 4% too small at O, and 3% too large at H. In four cells of amorphous InGaZnO₄, semicore potentials raised In's by 10%, Ga's by 9% and Zn's by 4%. No value here is corrected for that. In five defects' cells with the usual potentials, a cutoff of 600 eV or four k-points moved an element's in r²SCAN by under 1% on average. No larger cell was tried, and no second code has repeated a film.", "lab_check": "Against seven measured couplings of Zn, Ga and O in crystalline oxides and hydroxides, r²SCAN's median miss was 20%, which misses our bar of 15%, LAK's 20% and HSE06's 18%. r²SCAN's were 20 to 26% too small at three Ga, 43% at the one Zn, and up to 17% too large at three O. With semicore potentials, which we tried afterwards, its median miss was 18%. We found none at In or H, or in a film.", "series": "Quadrupole couplings: added H atoms in amorphous Ga–Zn oxide (Ga:Zn = 1:2)", "cell": {"name": "cell 2, site 131", "atoms_with_no_defect": "Ga24 Zn48 O84", "side_Å": 12.45, "film's_density_g/cm³": 5.14}, "charge": "+1", "hydrogen_is": "a hydroxyl", "atoms_within_4_Å_of_the_defect_or_described_below,_by_their_numbers_in_this_cell,_xyz_in_Å": "H 156: 0.00 0.00 0.00; O 122: -0.51 0.01 0.87; O 76: 0.78 0.19 -1.49; Ga 23: 0.20 -1.33 1.99; Zn 42: -2.45 0.02 0.49; Zn 60: -0.13 2.18 1.27; Zn 58: -1.02 0.11 -2.34; O 131: 1.56 -1.98 0.97; Zn 41: 2.13 -1.24 -1.39; O 138: -1.31 2.56 -0.24; Ga 9: 1.78 1.68 -1.92; O 142: -0.89 -2.97 -0.47; O 135: -2.80 0.07 -1.42; O 94: 1.89 1.96 1.63; O 84: 0.82 -0.46 3.47; Zn 37: 0.92 -3.56 -0.11; O 117: -1.32 1.80 3.00; O 107: -0.83 -1.59 -3.34; O 115: 3.73 -0.74 -0.12; O 110: -0.89 -2.73 2.50; Ga 1: -0.94 3.15 -1.98; Ga 20: 3.59 1.21 0.65; Ga 12: -1.54 -2.82 -2.14; O 144: -3.41 -1.69 0.72; O 78: -1.55 1.81 -3.09; O 123: 1.47 -2.92 -2.12; O 141: 3.21 2.04 -0.91; O 91: 0.88 3.28 -1.96; Ga 2: 3.29 -1.59 1.48", "about_this_form": ["The film doesn't go back once this defect is undone, so its changes include a lasting rearrangement."], "nuclei": [{"nucleus": "²H of atom 156", "is": "a hydroxyl's H", "neighbours_(and_how_many_O_each_metal_has)": "nearest O at 1.003 and 1.70 Å; its O has Ga at 1.88 Å (4 O), Zn at 1.98 Å (4 O), Zn at 2.24 Å (5 O)", "C_Q_MHz": {"r²SCAN": 0.187, "LAK": 0.185, "HSE06": 0.187}, "η": {"r²SCAN": 0.07, "LAK": 0.07, "HSE06": 0.07}}, {"nucleus": "¹⁷O of atom 122", "is": "a hydroxyl's O", "neighbours_(and_how_many_O_each_metal_has)": "Ga at 1.88 Å (4 O), Zn at 1.98 Å (4 O), Zn at 2.24 Å (5 O); H at 1.003 Å", "from_the_defect_Å": 1.0, "in_the_perfect_film": "Ga at 1.79 Å (4 O), Zn at 1.87 Å (4 O), Zn at 1.93 Å (4 O)", "moved_from_there_Å": 0.2, "in_the_perfect_film_in_r²SCAN": {"C_Q_MHz": 4.66, "η": 0.45}, "C_Q_MHz": {"r²SCAN": -4.58, "LAK": -4.82, "HSE06": -4.64}, "η": {"r²SCAN": 0.81, "LAK": 0.72, "HSE06": 0.84}}, {"nucleus": "⁷¹Ga of atom 23", "is": "the most changed metal within 4 Å", "neighbours": "O at 1.83, 1.83, 1.84 and 1.88 Å; nearest metal Zn at 3.06 Å", "from_the_defect_Å": 2.4, "in_the_perfect_film": "O at 1.79, 1.85, 1.85 and 1.86 Å; nearest metal Zn at 3.07 Å", "moved_from_there_Å": 0.1, "in_the_perfect_film_in_r²SCAN": {"C_Q_MHz": -11.7, "η": 0.26}, "C_Q_MHz": {"r²SCAN": 11.4, "LAK": 11.5, "HSE06": 11.9}, "η": {"r²SCAN": 0.13, "LAK": 0.11, "HSE06": 0.11}}], "other_atoms_within_4_Å": {"columns": "the atom (and its neighbours), its distance from the defect in Å, C_Q in MHz in the perfect film in r²SCAN, the same here in r²SCAN, LAK and HSE06, and η here in r²SCAN", "rows": ["O 76 (GaZn2) 1.70 5.16 3.76 3.52 3.93 0.32", "Zn 42 (4 O) 2.50 -16.9 -5.2 -5.3 -5.2 0.78", "Zn 60 (5 O, was 4 O) 2.52 20.3 -16.5 -16.9 -17.3 0.27", "Zn 58 (4 O) 2.56 22.1 19.5 19.8 19.7 0.72", "O 131 (Ga2Zn) 2.70 4.34 4.20 3.91 4.41 0.31", "Zn 41 (4 O) 2.83 17.5 17.6 18.0 18.0 0.26", "O 138 (GaZn2) 2.88 5.01 4.71 4.46 4.85 0.88", "Ga 9 (4 O) 3.12 13.9 13.0 13.1 13.9 0.80", "O 142 (GaZn2) 3.14 4.99 4.68 4.33 4.86 0.66", "O 135 (Zn4) 3.14 -1.97 -1.90 -1.87 -1.88 0.70", "O 94 (GaZn3) 3.17 1.48 1.61 1.52 1.68 0.75", "O 84 (Ga2Zn2) 3.59 -2.75 -3.15 -3.00 -3.31 0.55", "Zn 37 (5 O) 3.68 -15.7 -19.1 -19.6 -19.7 0.41", "O 117 (Zn4) 3.73 2.94 -2.79 -2.68 -2.90 0.95", "O 107 (GaZn3) 3.80 -3.74 3.44 3.34 3.53 0.96", "O 115 (Ga3Zn) 3.80 2.15 2.02 1.94 2.09 0.80", "O 110 (GaZn3) 3.80 1.82 -2.33 -2.22 -2.45 0.61", "Ga 1 (4 O) 3.84 7.6 8.6 8.6 8.9 0.40", "Ga 20 (5 O) 3.84 27.8 27.0 27.2 28.0 0.94", "Ga 12 (4 O) 3.86 -18.9 -17.3 -17.3 -18.1 0.80", "O 144 (Zn4) 3.88 -2.23 -1.92 -1.84 -1.97 0.19", "O 78 (GaZn3) 3.90 -3.37 3.49 3.28 3.56 0.91", "O 123 (Zn4) 3.90 3.81 3.91 3.69 4.05 0.22", "O 141 (Ga2) 3.91 -4.66 4.51 4.24 -4.73 0.99", "O 91 (Ga2Zn) 3.92 5.37 5.43 4.99 5.65 0.02", "Ga 2 (4 O) 3.95 26.5 25.2 25.2 26.2 0.78"]}, "run_times": ["r²SCAN ground state, with core levels and field gradients, in VASP, 2 runs (156 to 157 atoms): 490 to 499 s each on 16 vCPUs (AMD EPYC, Intel Xeon).", "LAK ground state, with core levels and field gradients, in VASP (157 atoms): 478 s on 16 vCPUs (AMD EPYC).", "HSE06 ground state, with core levels and field gradients, in VASP (157 atoms): 2,642 s on 16 vCPUs (Intel Xeon)."]}